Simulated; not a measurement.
{"formula": "AlVMoO7", "space_group": "Pnma", "property": "elastic stiffness", "method": {"name": "r²SCAN, from the stresses under strains of about 1% with the atoms relaxed, at 0 K", "program": "dft", "known_error": "In our tests of r²SCAN on semiconductors and insulators without moments, the bulk modulus was typically 6% from the measured one (167 crystals), and the shear modulus 4%, mostly too high (57)."}, "notes": ["The constants are the independent ones, in Voigt's notation, with x along a and y in the plane of a and b.", "The first three moduli are a polycrystal's, as Hill's means of Reuss's and Voigt's bounds, and they give the sound speeds and the Debye temperature. The hydrostatic bulk modulus is a single crystal's, in the limit of zero pressure. The minimum conductivity is Cahill's estimate of what vibrations alone would carry in the same solid fully disordered, at high temperature, and isn't the crystal's.", "An elastically stable crystal can still have unstable vibrations.", "The remaining notes are on the crystal's structure and ground state.", "In our tests on thirteen oxides of pentavalent V, the gap in r²SCAN was from 13% narrower than the measured one to 30% wider, and more often wider."], "values": {"bulk_modulus_GPa": 87.7, "shear_modulus_GPa": 40.7, "young_modulus_GPa": 106, "poisson_ratio": 0.3, "elastically_stable": true, "elastic_constants_GPa": {"C11": 167, "C12": 49.4, "C13": 75.0, "C22": 198, "C23": 54.2, "C33": 97.4, "C44": 39.4, "C55": 55.0, "C66": 30.3}, "density_g_per_cm3": 3.38, "hydrostatic_bulk_modulus_GPa": 84.4, "bulk_modulus_bounds_GPa": [84.4, 91.1], "shear_modulus_bounds_GPa": [37.5, 43.9], "universal_anisotropy_index": 0.93, "bulk_over_shear_modulus": 2.16, "young_moduli_along_x_y_z_GPa": [109, 167, 58.2], "linear_compressibilities_along_x_y_z_per_TPa": [1.92, 2.56, 7.37], "longitudinal_sound_speed_km_per_s": 6.48, "transverse_sound_speed_km_per_s": 3.47, "mean_sound_speed_km_per_s": 3.87, "debye_temperature_K": 478, "minimum_lattice_thermal_conductivity_W_per_m_K": 1.3}, "structure": {"cell": {"a": 12.788, "b": 5.372, "c": 8.171}, "sites": [["Al", "4c", 0.1123, 0.25, 0.2346], ["V", "4c", 0.0132, 0.25, 0.5695], ["Mo", "4c", 0.3555, 0.25, 0.454], ["O", "4c", 0.0921, 0.25, 0.7177], ["O", "4c", 0.2468, 0.25, 0.322], ["O", "4c", 0.4731, 0.25, 0.3423], ["O", "8d", 0.07, 0.0209, 0.4026], ["O", "8d", 0.1482, 0.008, 0.0848]], "relaxed_in": "r²SCAN", "starting_structure": "a measured one from the Crystallography Open Database"}, "ground_state": {"method": "r²SCAN", "program": "dft", "energy_above_hull_meV_per_atom": 0, "magnetic_order": "none"}, "run_times": {"this_property": ["r²SCAN relaxation in a fixed cell for the elastic constants, 7 runs (40 atoms, 36 k-points): from 11 s (2 steps) to 50 s (6 steps) on 16 vCPUs (AMD EPYC), summing to 4.2 min."]}}